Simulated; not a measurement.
{"formula": "Sc3Ni8Ag", "space_group": "R3m", "property": "Bader charges", "method": {"name": "r²SCAN, with Bader's analysis of the density", "program": "our DFT code", "known_error": "In our tests on over 100 crystals, our DFT code's and VASP's mean charges of an element differed by 0.01 e in the median, and by about 0.3 e at most, in perchlorates, where our DFT code's match a calculation with all the electrons."}, "notes": ["Sites are numbered by element in the order of the structure's list, and are given only where an element's atoms differ by 0.05 e or more.", "A Bader charge is not an oxidation state: in a salt it's usually smaller, and in an alloy it also counts how the atoms share the space.", "Our own script averages the atoms' charges, and gives any maximum of the density on a bond between two like atoms of a non-metal or metalloid to those atoms.", "Electrons between the atoms, as in an electride, count as an atom's unless the density has a maximum there."], "caution": "The crystal's structure or ground state is in some doubt; see the notes after the results.", "values": {"mean_charges_e": {"Sc": 1.55, "Ni": -0.54, "Ag": -0.35}, "charges_of_unlike_sites_e": {"Ni1": -0.38, "Ni2": -0.67, "Ni3": -0.58, "Ni4": -0.51}, "mean_basin_volumes_Å3": {"Sc": 10.4, "Ni": 13.7, "Ag": 17.3}}, "structure": {"cell": {"a": 4.811, "c": 23.639}, "sites": [["Sc", "3a", 0, 0, 0], ["Sc", "3a", 0, 0, 0.1294], ["Sc", "3a", 0, 0, 0.5126], ["Ni", "3a", 0, 0, 0.3183], ["Ni", "3a", 0, 0, 0.818], ["Ni", "9b", 0.1665, 0.8335, 0.4024], ["Ni", "9b", 0.1683, 0.8317, 0.9006], ["Ag", "3a", 0, 0, 0.6329]], "relaxed_in": "r²SCAN", "starting_structure": "a calculated one from the Open Quantum Materials Database"}, "ground_state": {"method": "r²SCAN", "program": "our DFT code", "energy_above_hull_meV_per_atom": 0, "magnetic_order": "ferromagnetic", "kind_of_order_is_decided_in_this_method": false}, "notes_on_the_results": {"notes": ["The remaining notes are on the crystal's structure and ground state.", "DFT often gives a metal weak moments that the real one lacks, so this one's may not be real."]}, "run_times": {"this_property": ["Our DFT code, r²SCAN single point with Bader charges (12 atoms, 500 k-points, spin-polarised): 2.2 min on 16 vCPUs (AMD EPYC)."]}}